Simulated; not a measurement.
{"formula": "Ca2GeSi", "space_group": "Amm2", "property": "optical response and colour of a metal", "method": {"name": "r²SCAN", "program": "dft", "known_error": "In our tests on 21 metals, its reflectance near 633 nm missed the measured one by 4 percentage points in the median, but by 19 to 28 in copper, TiN and AuAl₂, and in an earlier test by 38 in VN."}, "notes": ["The spectrum is that of independent particles, without local fields or spin–orbit coupling. The free electrons' damping isn't calculated, but taken as 0.1 eV. The transitions between bands are smeared by 0.1 eV, and their lifetimes, which would smooth peaks and dips, are left out.", "A reflectance is a flat surface's at normal incidence, and the colour is that of its mirror reflection in daylight. They and ε are means over polarisations. The film is free-standing and has that mean ε, and the sunlight is AM1.5G. The sphere is far smaller than the wavelength, and a value for a range is a mean over photon energy.", "The lowest plasmon is taken as the first energy at which ε₁ rises through zero with an ε₂ under 2, or under 5 if that zero is sharp. The strongest peak of energy loss can lie far higher. Over 8 eV ε₁ often grazes zero, so the plasmon can be many eV wide, and another zero could have counted. Its energy hasn't been tested against measurement."], "structure": {"cell": {"a": 3.953, "b": 4.554, "c": 10.729}, "sites": [["Ca", "2a", 0, 0, 0], ["Ca", "2b", 0.5, 0, 0.2746], ["Ge", "2a", 0, 0, 0.7093], ["Si", "2b", 0.5, 0, 0.565]], "relaxed_in": "r²SCAN", "starting_structure": "a calculated one from the Open Quantum Materials Database"}, "values": {"unscreened_plasma_energy_of_free_electrons_eV": 2.74, "least_unscreened_plasma_energy_over_polarisations_eV": 1.97, "polarisation_of_plasmon_and_onset": "along a", "lowest_plasmon_eV": 13.1, "interband_onset_eV": null, "reflectance_percent": {"450 nm": 43, "550 nm": 41, "633 nm": 34, "650 nm": 33}, "permittivity_at_633_nm": {"ε1": 13, "ε2": 6.2}, "interband_ε2": {"0.5 eV": 6.2, "0.75 eV": 7.8, "1 eV": 10, "1.25 eV": 5.9, "1.5 eV": 4.3, "2 eV": 6.6, "3 eV": 13, "5 eV": 7.2}, "colour_CIELAB": {"L*": 70, "a*": -5, "b*": -4, "C*": 6}, "sunlight_absorbed_by_an_opaque_piece_percent": 63, "daylight_through_a_10_nm_film_percent": 32, "width_of_hyperbolic_range_eV": 0.03, "absorption_of_a_small_sphere_in_water_um2_per_um3": {"400 to 700 nm": 9.4, "700 to 1350 nm": 6.7}, "mean_interband_ε2_from_800_to_2500_nm": 7.1}, "ground_state": {"method": "r²SCAN", "program": "dft", "energy_above_hull_meV_per_atom": 6, "magnetic_order": "none"}, "notes_on_the_results": {"notes": ["The free electrons' plasma energy is 2.74 eV (3.3 along a, 2.8 along b and 2.0 along c). The plasmon is given for light polarised along a, where the crystal conducts best. That polarisation's ε₁ first rises through zero at 0.89 eV, but with an ε₂ of 7.6 that is too damped to count as a plasmon. The lowest zero that is sharp, or has little loss, is the plasmon at 13.10 eV.", "Up to 8 eV, the mean ε₂ of the transitions between bands has local peaks of 9.9 at 1.0 eV, 15 at 2.5 eV and 15 at 3.4 eV. For light polarised along a, the ε₂ of the transitions between bands is already over 1 at 0.3 eV, the lowest energy that is looked at, so no onset is given. A clear window, in which it stays under 1 just above the plasmon, is looked for only where the plasmon lies under 5 eV.", "At 633 nm, by axis, ε is 19 + 8.0i along a, 8.0 + 3.3i along b and 12 + 7.2i along c. Depending on the polarisation, it reflects 42% along a, 25% along b and 35% along c, a contrast of 16 points by the unrounded values.", "Between 0.5 and 5 eV, a small sphere of it in water absorbs with its most prominent peak at 1.28 eV, where its cross-section for each volume is 9.0 μm² per μm³ and ε is −0.58 + 6.7i for the polarisation that absorbs most. By 5 eV that cross-section has risen further, to 72. The sphere's plasmon needs ε₁ near −3.5 and a small ε₂.", "From 3.26 eV to 4.54 eV, ε₁ is negative for one polarisation and positive for another, and that is the widest of several such stretches. But to count as hyperbolic it has to be larger in size than ε₂ in both, and no such range is 0.05 eV wide. Within that stretch it comes nearest at 3.54 eV, where ε is −6.0 + 15i along a, 5.2 + 13i along b and 1.7 + 14i along c."]}, "run_times": {"this_property": ["r²SCAN single point with independent-particle optics (4 atoms, 576 k-points, 288-point k-mesh for the optics, 59 bands, k·p interpolation between the k-points): 51 s on 4 vCPUs (AMD EPYC)."]}}